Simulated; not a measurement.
{"formula": "Ag3TcI2F6", "space_group": "P-1", "property": "band gap", "method": {"name": "HSE06, without phonons or spin–orbit coupling", "program": "dft", "known_error": "In our tests HSE06 and r²SCAN disagreed on which magnets are half-metals, as on Co₂MnSi and Co₂FeSi, and we have no test of one spin's gap against measurement."}, "notes": ["HSE06 exaggerates a metal's splitting of the spins, and can make a half-metal of one that really has no such gap, or no moments.", "The calculation keeps the crystal's symmetry, so it could miss a gap that needs orbitals or charges to order, or atoms to pair.", "Spin–orbit coupling, which is left out, can open a gap in a partly filled 4d or 5d shell.", "The remaining notes are on the crystal's structure and ground state.", "Without a U, r²SCAN can turn an insulating oxide or halide with moments into a metal.", "r²SCAN can give a metal moments that are too large, or that the real one lacks, and can choose the wrong order."], "structure": {"cell": {"a": 6.6, "b": 7.729, "c": 10.069, "alpha": 88.21, "beta": 88.11, "gamma": 65.73}, "sites": [["Ag", "1a", 0, 0, 0], ["Ag", "1b", 0, 0, 0.5], ["Ag", "2i", 0.1493, 0.5363, 0.3356], ["Ag", "2i", 0.4435, 0.5112, 0.8108], ["Tc", "2i", 0.4875, 0.0122, 0.7476], ["I", "2i", 0.1602, 0.6215, 0.067], ["I", "2i", 0.1638, 0.6321, 0.602], ["F", "2i", 0.2156, 0.1284, 0.6493], ["F", "2i", 0.2478, 0.1033, 0.1527], ["F", "2i", 0.343, 0.8804, 0.8527], ["F", "2i", 0.3658, 0.8594, 0.3556], ["F", "2i", 0.3755, 0.2228, 0.863], ["F", "2i", 0.411, 0.1964, 0.3693]], "relaxed_in": "r²SCAN", "starting_structure": "a calculated one from the Alexandria database"}, "values": {"band_gap_eV": 0.0, "gap_of_one_spin_eV": 3.09}, "ground_state": {"method": "r²SCAN", "program": "dft", "energy_above_hull_meV_per_atom": 0, "band_gap_eV": 0.0, "band_gap_with_spin_orbit_eV": 0.0, "magnetic_order": "ferromagnetic"}, "notes_on_the_results": {"notes": ["It is a half-metal in HSE06: the minority spin has a gap of 3.09 eV, with the Fermi level about 0.2 eV above the gap's lower edge.", "In r²SCAN it isn't a half-metal.", "The remaining notes are on the crystal's structure and ground state.", "The crystal's relaxation began in space group C2/m with 12 atoms in the primitive cell, and didn't keep that symmetry.", "The ground state's Fermi level lies about 0.3 eV below a gap of about 1.8 eV, with 2 holes between them for every 24 atoms."]}, "run_times": {"this_property": ["HSE06 single point with band energies, 2 runs (24 atoms, 32 k-points, bands at 9 k-points, spin-polarised): 3.0 to 3.5 min each on 32 vCPUs (Intel Xeon).", "PBEsol+U single point, 6 runs (24 atoms, 8 k-points, spin-polarised): 41 to 64 s each on 4 vCPUs (Intel Xeon), summing to 5.4 min.", "PBEsol+U search for the lowest filling of the orbitals (24 atoms, 8 k-points, spin-polarised, light settings): 9.2 min on 4 vCPUs (Intel Xeon).", "Together these used 4.4 vCPU-hours."]}}